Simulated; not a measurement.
{"formula": "NbFe4Ni", "space_group": "F-43m", "property": "electric field gradients and quadrupole couplings", "method": {"name": "r²SCAN", "program": "dft", "known_error": "In our tests on 74 crystals, none a known magnet or with a U, 83 quadrupole couplings lay typically 10% from the measured ones, but small ones can be far off, and in four salts with nearly degenerate d orbitals Fe's Mössbauer splittings were mostly 1.6 to 3 times too large."}, "notes": ["The gradients are for atoms at rest. Vzz is the tensor's principal value of largest size.", "The gradients are those of the magnetic state, whose order, uneven filling of the orbitals or slight distortion can give a site a gradient or an asymmetry that the structure's symmetry forbids. Where it makes a site's atoms differ, the largest is given.", "The remaining notes are on the crystal's structure and ground state.", "r²SCAN puts the magnetic metals Cr, Fe and Co too low in energy beside many of their compounds, so one that has been made can seem unstable, most of all where that element is among its competing phases.", "r²SCAN can give a metal moments that are too large, or that the real one lacks, and can choose the wrong order."], "values": {"sites": {"Nb": {"Vzz_1e21_V_per_m2": 0.0}, "Fe": {"Vzz_1e21_V_per_m2": -6.12, "asymmetry": 0.0, "Vzz_axis": "along ⟨111⟩"}, "Ni": {"Vzz_1e21_V_per_m2": 0.0}}}, "structure": {"cell": {"a": 6.713}, "sites": [["Nb", "4a", 0, 0, 0], ["Fe", "16e", 0.6254, 0.6254, 0.6254], ["Ni", "4c", 0.25, 0.25, 0.25]], "relaxed_in": "r²SCAN", "starting_structure": "a calculated one from the Alexandria database"}, "ground_state": {"method": "r²SCAN", "program": "dft", "energy_above_hull_meV_per_atom": 123, "magnetic_order": "ferrimagnetic"}, "notes_on_the_results": {"notes": ["Among the atoms of Fe, Vzz lies along 4 different directions.", "By Löwdin's projections, Fe's d orbitals hold 6.80 electrons, and dxy + dx²−y² − (dxz + dyz)/2 − dz² is −0.09, with z along the axis of Vzz. These counts move charge from anions to cations, so they compare only between sites with like neighbours, and to about 0.03 electron. A positive imbalance makes Vzz more positive, but uneven p orbitals, which aren't counted, often outweigh it."]}, "run_times": {"this_property": ["r²SCAN single point with electric field gradients, 2 runs (6 atoms, spin-polarised): 70 s (14×14×14 k-mesh) and 97 s (17×17×17 k-mesh) on 4 vCPUs (AMD EPYC).", "r²SCAN single point (6 atoms, 11×11×11 k-mesh, spin-polarised): 43 s on 4 vCPUs (AMD EPYC).", "Together these used 14 vCPU-minutes."]}}